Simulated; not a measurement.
{"formula": "MgSnAsP", "space_group": "I2_12_12_1", "property": "large polarons", "method": {"name": "r²SCAN+rVV10, by Fröhlich's model and Feynman's solution of it, from the band masses, the Born charges and the vibrations at Γ, with the response to a field in r²SCAN", "program": "dft", "known_error": "In our tests on six simple semiconductors and halides, the electrons' coupling lay within 20% of the value that follows from measurements in five (listed by Devreese, arXiv:cond-mat/0004497) and was half of it in CuCl (whose measured phonon we took from memory), and holes, edges of d or f bands and compounds of Pb, Bi or Po weren't tested."}, "notes": ["Spin–orbit coupling is left out. Where an edge is made of the levels of Sn or As, other than s levels, it can change that carrier's mass severalfold, and the other values change with the mass.", "Masses are in electron masses, at the polar phonons' energy from each band edge, and α is the Fröhlich coupling. The model leaves out short-range forces, which can trap a carrier whatever its α.", "The remaining notes are on the crystal's structure and ground state.", "The gap in r²SCAN+rVV10 is typically 20 to 30% too narrow, by our tests."], "caution": "Some of these results are doubtful; see the notes after them.", "structure": {"cell": {"a": 5.931, "b": 6.012, "c": 11.677}, "sites": [["Mg", "4c", 0, 0.25, 0.1169], ["Sn", "4c", 0, 0.25, 0.6236], ["As", "4a", 0.7562, 0, 0.25], ["P", "4b", 0.25, 0.9916, 0]], "relaxed_in": "r²SCAN+rVV10", "starting_structure": "a calculated one from the Open Quantum Materials Database"}, "values": {"electron_frohlich_coupling": 0.17, "electron_polaron_binding_meV": 6.5, "electron_polaron_mass_m_e": 0.14, "hole_frohlich_coupling": 0.343, "hole_polaron_binding_meV": 13, "hole_polaron_mass_m_e": 0.55, "mean_longitudinal_polar_phonon_meV": 38}, "ground_state": {"method": "r²SCAN+rVV10", "program": "dft", "energy_above_hull_meV_per_atom": 3, "magnetic_order": "none"}, "notes_on_the_results": {"notes": ["ε∞ is 8.84 and ε₀ is 11.3, and 1/ε∞ − 1/ε₀, as a mean over directions, is 0.0245. The longitudinal polar modes that screen most lie between 28 and 46 meV.", "Electrons, at Γ: the conductivity mass is 0.14, and α uses ⟨√m⟩² = 0.13. Summed over the polar modes, α is 0.17, and with a mean phonon of 38 meV the length √(ħ/2mω) is 27.7 Å. The polaron is bound by 6.5 meV, and its mass is 0.14.", "Holes, at Γ: the conductivity mass is 0.52, and α uses ⟨√m⟩² = 0.53. Summed over the polar modes, α is 0.34, and with a mean phonon of 38 meV the length √(ħ/2mω) is 13.6 Å. The polaron is bound by 13.2 meV, and its mass is 0.55. By direction and band, the masses run from about 0.12 to 1.4 or more, so one mass stands for them only roughly.", "Each band within 0.12 eV of an edge is calculated out to 0.4 Å⁻¹ from it, and interpolated smoothly between the calculated directions. The conductivity mass is from the carriers' mean squared speed in those bands, by Boltzmann's weights. Their kT is set to two fifths of the phonons' energy, so that a parabolic band's current would be carried at that energy.", "For the coupling and the range of masses, a band is taken as a parabola in each direction, which understates α and the polaron's mass where it flattens further out. Where it doesn't reach the phonons' energy, the parabola is fitted where it comes nearest to that, and is rough. In the coupling, a split-off band counts by its Boltzmann factor at 300 K, or is left out if it's over 0.04 eV away and flat in some direction. A polaron's mass is the conductivity mass times the factor that Feynman's whole solution gives for the ellipsoid that best fits its band.", "With so narrow a calculated gap, ε∞ and a light band's mass can be far off, and the polarons' values with them."]}, "run_times": {"this_property": ["r²SCAN+rVV10 finite-difference Γ-point phonons with their ground state (8 atoms, 135 k-points): 3.0 min on 16 vCPUs (AMD EPYC).", "r²SCAN DFPT permittivity and Born charges with their ground state (8 atoms, 135 k-points, 896-point k-mesh for the field's response in a reduced basis): 4.6 min on 16 vCPUs (AMD EPYC).", "r²SCAN+rVV10 single point with band energies, 2 runs (8 atoms, 48 k-points): 27 s (bands at 56 k-points) and 1.9 min (bands at 169 k-points) on 4 vCPUs.", "Together these used 2.2 vCPU-hours."]}}